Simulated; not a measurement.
{"material": "amorphous SiO₂/largely crystalline HfO₂ with an oxide layer of 75% Na and 25% Tb", "family": "dipole layers between amorphous silica and largely crystalline hafnia", "design": {"dopant": "Na", "codopant": "Tb", "share": 25}, "added_cations_1e14_per_cm2": {"Na": 5.44, "Tb": 1.81}, "method": "Learned potentials made this structure. NEP89 quenched the two films, and PET-MAD relaxed them, and then, with every mass set to 25 u, melted the middle of the stack at 5000 K, held it at 3200 K for 4.5 ps, cooled it to 1400 K in 9 ps and then to 100 K, and relaxed it. r²SCAN in our DFT code at 500 eV (PAW, Γ point, dipole correction) then relaxed it for up to 12 steps, towards 0.12 eV/Å. Atoms tagged 0 stayed where the potentials put them, and those tagged 2 moved as one body. The undoped stacks' and crystalline oxides' values were calculated beforehand in our DFT code, with the same PAW files. A threshold shift is the vacuum step of a blank, which is the same stack with a layer of HfO₂, less this stack's. The learned potential is poor for open 4f shells, so it melted Y in place of Tb, and only the DFT relaxation tells the two apart. There Tb is trivalent, with its 4f electrons held in the core, so their levels are left out of the gap.", "check_against_measurements": "This method missed its check: for six elements, differences between mean shifts were 0.32 V off, where 0.25 was allowed and predicting no change gives 0.44. That supports a large change's direction, and not its size. The other quantities are unchecked. No measured shift was compared for Na. No measured shift was compared for Tb.", "limits": "There is no silicon channel, gate metal or fixed charge, and the layer was put at the interface by hand. The potentials have no explicit long-range electrostatics. PET-MAD's energies favour large dipoles more than r²SCAN's do, so it probably exaggerates differences between layers. The slab's free faces can set its gap. The melt's height is fixed by an assumed volume for each oxide, which the added thickness mostly repeats.", "note": "This is one small glass. Its step scatters from glass to glass by 0.6 to 1.2 V, depending on the layer, so only the mean of many is a prediction. A state's shares are as our DFT code divides it among the atoms, and another division would give other shares.", "caution": "Some of these results are doubtful; see the notes after them.", "zero_of_the_shifts": "The blank only adds HfO₂ to HfO₂, which should shift nothing, yet its vacuum step lies 0.26 ± 0.05 V from that of the stack with no layer, for an unknown cause. So the zero of these shifts is unsure by about that much, and those from the blank were mostly more negative than the measured ones.", "threshold_shift_of_all_cells_V": {"mean": -1.317, "standard_error": 0.083, "cells": 126, "mean_from_the_stack_with_no_layer": -1.059}, "r2SCAN": {"vacuum_step_hafnia_less_silica_eV": -1.416, "slab_gap_eV": 3.988, "highest_filled_state_shares": {"Si": 0.04, "O": 0.94, "Hf": 0.0, "Na": 0.02, "Tb": 0.0}, "lowest_empty_state_shares": {"Si": 0.01, "O": 0.49, "Hf": 0.42, "Na": 0.04, "Tb": 0.03}, "threshold_shift_V": -0.45, "largest_force_left_eV_per_angstrom": 0.097, "dopants": {"Na": {"effective_coordination_number": 4.06, "oxygen_bond_angstrom": 2.361, "share_of_its_oxygens_on_Si": 0.77, "share_of_its_oxygens_on_Hf": 0.32}, "Tb": {"effective_coordination_number": 4.79, "oxygen_bond_angstrom": 2.243, "share_of_its_oxygens_on_Si": 0.67, "share_of_its_oxygens_on_Hf": 0.33}}, "Si_O_Si_bridges": 44, "oxygens_on_one_Si": 9, "O_O_bonds": 0}, "structure_from_the_learned_potentials": {"cell_angstrom": [10.5, 10.5, 29.0], "elements": "Si O O O O Si O Si O O O O O O O O Si O O O O Si Si O Si Si Si Si O O O O O O O O O Si O O O Si Si O O O Si O Si Si Si Si O O Si O O O O O O O Si Si O O Si Si O Si O O O O O O O Hf O O O O O O Hf Hf Hf Hf Hf Hf Hf O O Hf Hf Hf Hf Hf Hf Hf Hf Hf Hf O O O O O Hf O O O Hf O O Hf O O O O O O O O O O O O O Hf O O Hf O O O O O Hf O O O O O Na O Na Na O Na O Tb O Tb Na O O Na", "tags": "00000110011001011111111110001000100000011011111001110100100101001111111022111212111212111222212111111221221221112122111222122212221122221112211211111111111111", "positions_angstrom": [[9.438, 1.567, 7.616], [3.667, 6.087, 7.776], [10.252, 8.343, 5.996], [7.912, 2.169, 7.769], [0.241, 3.894, 8.897], [2.72, 5.74, 13.068], [7.8, 2.247, 13.88], [0.986, 3.529, 7.524], [6.335, 0.138, 7.531], [3.583, 6.813, 12.118], [5.975, 0.899, 11.957], [3.45, 8.221, 9.299], [4.907, 9.695, 5.639], [0.608, 3.073, 13.32], [9.073, 8.654, 8.495], [8.357, 7.65, 13.912], [0.101, 4.498, 12.755], [7.2, 3.309, 11.638], [0.872, 6.903, 10.085], [5.402, 9.618, 13.983], [2.805, 4.33, 12.305], [4.968, 7.32, 11.433], [7.636, 3.741, 13.227], [1.04, 5.808, 13.233], [0.177, 5.374, 9.771], [6.342, 1.71, 7.886], [2.511, 9.424, 8.709], [1.383, 8.343, 6.199], [3.381, 5.895, 14.497], [2.467, 2.821, 7.646], [5.47, 8.047, 7.579], [5.261, 2.635, 7.07], [6.622, 4.639, 14.034], [9.355, 0.16, 6.836], [1.267, 4.969, 6.85], [10.402, 2.577, 6.76], [9.43, 6.233, 9.236], [3.481, 10.419, 6.051], [10.253, 1.352, 9.01], [1.911, 10.453, 9.769], [5.267, 6.649, 9.929], [2.72, 5.62, 6.529], [7.674, 1.55, 15.363], [0.039, 4.592, 11.167], [6.091, 1.963, 9.502], [4.943, 8.953, 11.455], [1.086, 1.544, 12.922], [7.583, 8.795, 6.25], [6.082, 9.27, 6.715], [6.017, 2.271, 11.091], [5.858, 9.874, 12.447], [9.824, 7.818, 9.839], [2.229, 6.995, 5.765], [0.318, 1.227, 11.489], [9.071, 9.065, 6.907], [2.196, 9.582, 5.48], [7.402, 9.36, 12.255], [1.453, 8.596, 7.805], [3.56, 4.339, 5.863], [8.813, 7.437, 11.194], [3.37, 10.364, 7.691], [10.238, 9.365, 10.485], [4.518, 7.212, 8.588], [3.714, 2.834, 6.55], [6.389, 6.931, 12.188], [9.036, 4.592, 13.19], [7.82, 7.776, 12.4], [3.643, 3.008, 12.725], [6.201, 1.813, 16.073], [0.368, 0.324, 10.15], [4.632, 2.981, 11.432], [3.457, 1.497, 5.62], [0.311, 9.85, 21.493], [3.815, 2.076, 21.701], [0.475, 6.349, 18.186], [0.519, 0.976, 17.826], [5.751, 0.713, 19.108], [7.314, 0.603, 23.082], [5.464, 3.346, 19.864], [7.31, 9.849, 21.495], [8.924, 2.106, 16.203], [5.609, 6.009, 19.734], [5.603, 4.592, 17.646], [5.562, 7.01, 23.513], [7.203, 4.769, 19.259], [3.813, 0.602, 23.08], [9.295, 2.257, 18.11], [7.26, 9.942, 19.382], [1.983, 7.75, 17.674], [2.062, 8.441, 21.977], [9.063, 3.194, 21.997], [9.06, 4.568, 23.466], [2.063, 1.753, 23.517], [9.116, 7.366, 18.385], [5.562, 8.44, 21.977], [0.354, 10.099, 19.367], [2.075, 2.204, 18.347], [5.436, 2.4, 17.882], [5.435, 7.276, 18.077], [4.018, 4.741, 19.296], [3.856, 10.107, 19.268], [7.311, 5.86, 23.092], [3.812, 5.86, 23.091], [5.56, 8.708, 19.79], [9.061, 7.009, 23.512], [5.561, 9.814, 23.444], [7.351, 8.807, 17.696], [2.06, 4.568, 23.466], [5.563, 3.192, 21.998], [5.496, 7.141, 16.066], [4.262, 3.112, 14.191], [3.674, 1.018, 17.734], [0.312, 5.859, 23.09], [3.454, 6.339, 18.211], [3.81, 4.6, 21.512], [0.313, 0.603, 23.08], [0.413, 3.508, 17.911], [2.02, 8.761, 19.668], [2.12, 0.804, 19.788], [0.311, 4.601, 21.511], [5.562, 4.568, 23.466], [7.312, 4.602, 21.511], [3.915, 8.786, 17.769], [0.312, 2.078, 21.702], [9.065, 9.813, 23.445], [2.061, 7.009, 23.511], [8.932, 0.618, 19.262], [3.812, 7.324, 21.696], [0.311, 7.323, 21.694], [9.062, 8.439, 21.978], [9.007, 5.903, 19.753], [3.556, 3.444, 17.722], [2.064, 3.192, 21.997], [9.063, 1.752, 23.519], [7.312, 7.323, 21.694], [7.314, 2.078, 21.703], [7.486, 6.306, 17.849], [9.198, 3.436, 19.866], [0.217, 4.783, 19.458], [5.565, 1.752, 23.52], [2.063, 9.815, 23.446], [2.101, 3.738, 19.845], [9.022, 8.665, 19.897], [3.807, 9.848, 21.492], [0.242, 7.704, 14.201], [1.761, 8.089, 15.846], [3.722, 8.115, 14.843], [4.221, 0.988, 14.947], [0.053, 8.837, 17.817], [7.507, 5.472, 10.291], [7.991, 10.485, 15.151], [5.05, 4.869, 15.414], [2.706, 1.659, 12.687], [6.971, 8.616, 15.333], [9.002, 0.35, 12.919], [7.41, 2.98, 18.214], [0.639, 0.429, 13.935], [10.492, 10.403, 15.906]]}, "structure_after_r2SCAN": {"cell_angstrom": [10.5, 10.5, 29.0], "elements": "Si O O O O Si O Si O O O O O O O O Si O O O O Si Si O Si Si Si Si O O O O O O O O O Si O O O Si Si O O O Si O Si Si Si Si O O Si O O O O O O O Si Si O O Si Si O Si O O O O O O O Hf O O O O O O Hf Hf Hf Hf Hf Hf Hf O O Hf Hf Hf Hf Hf Hf Hf Hf Hf Hf O O O O O Hf O O O Hf O O Hf O O O O O O O O O O O O O Hf O O Hf O O O O O Hf O O O O O Na O Na Na O Na O Tb O Tb Na O O Na", "tags": "00000110011001011111111110001000100000011011111001110100100101001111111022111212111212111222212111111221221221112122111222122212221122221112211211111111111111", "positions_angstrom": [[9.438, 1.567, 7.616], [3.667, 6.087, 7.776], [10.252, 8.343, 5.996], [7.912, 2.169, 7.769], [0.241, 3.894, 8.897], [2.738, 5.772, 13.047], [7.896, 2.315, 13.747], [0.986, 3.529, 7.524], [6.335, 0.138, 7.531], [3.615, 6.852, 12.106], [6.069, 0.927, 11.899], [3.45, 8.221, 9.299], [4.907, 9.695, 5.639], [0.617, 3.115, 13.31], [9.073, 8.654, 8.495], [8.491, 7.639, 13.854], [0.126, 4.547, 12.74], [7.236, 3.37, 11.537], [0.887, 6.921, 10.029], [5.457, 9.715, 13.958], [2.838, 4.368, 12.288], [5.0, 7.355, 11.421], [7.664, 3.804, 13.119], [1.064, 5.854, 13.22], [0.189, 5.383, 9.751], [6.342, 1.71, 7.886], [2.511, 9.424, 8.709], [1.383, 8.343, 6.199], [3.393, 5.939, 14.476], [2.467, 2.821, 7.646], [5.47, 8.047, 7.579], [5.261, 2.635, 7.07], [6.603, 4.656, 13.912], [9.355, 0.16, 6.836], [1.267, 4.969, 6.85], [10.402, 2.577, 6.76], [9.43, 6.233, 9.236], [3.481, 10.419, 6.051], [10.253, 1.352, 9.01], [1.919, 10.452, 9.773], [5.288, 6.666, 9.926], [2.72, 5.62, 6.529], [7.832, 1.644, 15.234], [0.134, 4.613, 11.153], [6.068, 1.984, 9.478], [4.988, 8.987, 11.438], [1.102, 1.592, 12.878], [7.583, 8.795, 6.25], [6.082, 9.27, 6.715], [6.048, 2.311, 11.055], [5.909, 9.919, 12.418], [9.841, 7.825, 9.812], [2.229, 6.995, 5.765], [0.323, 1.272, 11.456], [9.071, 9.065, 6.907], [2.196, 9.582, 5.48], [7.442, 9.36, 12.278], [1.453, 8.596, 7.805], [3.56, 4.339, 5.863], [8.829, 7.456, 11.149], [3.37, 10.364, 7.691], [10.246, 9.376, 10.476], [4.518, 7.212, 8.588], [3.714, 2.834, 6.55], [6.418, 6.969, 12.186], [9.049, 4.672, 13.114], [7.874, 7.774, 12.374], [3.66, 3.036, 12.716], [6.392, 1.944, 15.974], [0.379, 0.333, 10.145], [4.676, 3.009, 11.45], [3.457, 1.497, 5.62], [0.552, 10.063, 21.33], [4.056, 2.289, 21.538], [0.72, 6.544, 18.058], [0.75, 1.168, 17.657], [5.992, 0.895, 18.971], [7.554, 0.817, 22.919], [5.689, 3.523, 19.724], [7.55, 10.063, 21.332], [9.104, 2.2, 16.043], [5.829, 6.197, 19.597], [5.827, 4.78, 17.566], [5.802, 7.224, 23.35], [7.436, 4.968, 19.11], [4.054, 0.815, 22.918], [9.522, 2.452, 17.927], [7.494, 10.122, 19.223], [2.201, 7.944, 17.515], [2.303, 8.654, 21.815], [9.303, 3.407, 21.834], [9.301, 4.781, 23.304], [2.304, 1.967, 23.354], [9.35, 7.539, 18.229], [5.803, 8.654, 21.814], [0.58, 10.305, 19.204], [2.307, 2.393, 18.156], [5.681, 2.569, 17.772], [5.646, 7.453, 17.95], [4.248, 4.926, 19.135], [4.087, 10.297, 19.117], [7.552, 6.074, 22.929], [4.052, 6.074, 22.928], [5.788, 8.904, 19.647], [9.302, 7.223, 23.35], [5.801, 10.028, 23.281], [7.534, 8.981, 17.541], [2.301, 4.781, 23.303], [5.804, 3.406, 21.835], [5.61, 7.229, 15.959], [4.24, 3.125, 14.198], [3.914, 1.196, 17.588], [0.552, 6.073, 22.928], [3.656, 6.522, 18.084], [4.051, 4.814, 21.349], [0.554, 0.817, 22.918], [0.634, 3.707, 17.728], [2.254, 8.974, 19.509], [2.346, 1.02, 19.616], [0.552, 4.815, 21.348], [5.802, 4.782, 23.303], [7.553, 4.816, 21.348], [4.137, 8.979, 17.624], [0.553, 2.292, 21.539], [9.306, 10.026, 23.282], [2.302, 7.223, 23.348], [9.151, 0.812, 19.07], [4.053, 7.537, 21.533], [0.552, 7.537, 21.531], [9.303, 8.653, 21.815], [9.248, 6.092, 19.592], [3.799, 3.634, 17.504], [2.305, 3.406, 21.834], [9.304, 1.966, 23.356], [7.552, 7.537, 21.532], [7.555, 2.292, 21.54], [7.705, 6.498, 17.706], [9.446, 3.622, 19.705], [0.458, 4.962, 19.29], [5.806, 1.966, 23.357], [2.304, 10.028, 23.283], [2.341, 3.915, 19.668], [9.25, 8.855, 19.731], [4.048, 10.062, 21.33], [0.432, 7.942, 13.992], [1.94, 8.287, 15.699], [3.868, 8.166, 14.658], [4.348, 1.03, 15.006], [0.28, 9.027, 17.68], [7.493, 5.505, 10.209], [8.124, 10.58, 15.024], [5.078, 4.923, 15.377], [2.711, 1.71, 12.616], [7.109, 8.688, 15.22], [9.06, 0.361, 12.836], [7.646, 3.192, 18.053], [0.682, 0.439, 13.857], [10.571, 10.5, 15.838]]}, "notes_on_the_results": {"known_limit": "Where our DFT code holds a lanthanide's 4f shell in the core, it uses pslibrary's PAW files with an added f projector. That projector was set by agreement with VASP, so a repeat in VASP isn't wholly independent. "}, "run_times": ["melt and quench of 2 cells with the learned potential PET-MAD, 64 runs (158 atoms): 2,491 to 6,196 s each on 4 vCPUs (AMD EPYC, Intel Xeon).", "r²SCAN relaxation in our DFT code, 127 runs (158 atoms): 100 to 1,220 s each on 16 vCPUs (AMD EPYC, Intel Xeon).", "HSE06 single point in our DFT code, 4 runs (158 atoms): 748 to 918 s each on 16 vCPUs (Intel Xeon)."]}